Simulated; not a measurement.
{"film": "amorphous In–Zn oxide (In:Zn = 1:1)", "defect": "an oxygen vacancy", "series": "Oxygen vacancies in amorphous In–Zn oxide (In:Zn = 1:1), from site to site", "method": "Plane-wave PAW DFT in our DFT code, at the one k-point (¼, ¼, ¼) and at the film's own fixed lattice. r²SCAN found the structures, with the middle of a smooth cutoff at 330 eV in the searches and then at 540 eV. HSE06, DD-PBE0 and HISS are single points at those structures, at 510 eV. DD-PBE0 has 1/ε∞ = 0.248 of exact exchange, by the film's calculated ε∞, and HISS is a double range-separated hybrid. An even number of electrons was relaxed without spin, and then tested for a lower magnetic state in r²SCAN, but in the hybrids only at saddles with a narrow gap. \"HSE06, relaxed\" is no single point, but has each structure converged again in HSE06. At each charge DFT relaxed starting structures about the site, and for a full shell that stayed there a learned potential proposed more. The lowest form at the site was taken, which needn't be the lowest in the cell. Where hops were searched, it then settled, step by step, into any lower minimum that it reaches with its electrons kept, either over less than 0.2 eV or, if that minimum is no hop away, by a way no higher than its lowest hop. Values are for the settled form unless they say otherwise. A vacancy lies at that O site of the perfect film which is left over when all O are matched to those by the least movement, so it can move while trapped electrons stay on some of the same metals. An ionised one often settles at another site, and its main level then includes that move. Annealing, which wasn't done, would let an ionised one find lower sites and the glass close up further about it, and so raise its levels. A formation energy has the Fermi level at the conduction edge, counts O from ½O₂ and H from ½H₂ at rest, and has Kumagai and Oba's correction for a charge's images. A level (q/q′) is the Fermi level at which those charges tie. Levels are counted from the same method's conduction edge in the perfect cell, with its atoms at rest, so a negative one is in the gap and a positive one in the band. That edge is at Γ, from a 2×2×2 mesh. Electrons that spread over more than a quarter of the atoms are the band's, and give no value. Atoms' shares and charges, lengths and harmonic wavenumbers are r²SCAN's. A free energy adds the ideal gas and three modes for each atom that comes or goes, and no other change in the film's vibrations or edges. To see whether the glass itself had relaxed, each full shell's form was undone, with any missing O put back in the best of up to 25 holes. A form one hop away wasn't, and may include such a gain. It's the end of one of the lowest few hops, and others may end lower. In, Ga and Zn count as bonded to O within 2.65, 2.35 and 2.5 Å, and to H within 2.45, 2.2 and 2.25. A bond to O is broken or made if it passes that by 0.15 Å on both sides. Coordinates are in Å from the O, the vacant site, the H or the middle of two H.", "film's_making": "The film is modelled by 7 cubic, periodic and stoichiometric cells of 162 atoms, with no surface and no hydrogen of their own. A learned potential cooled each from a melt, at 10 K/ps from 1,900 to 700 K, at no pressure. 5 more of this film's cells were dropped for beginning to crystallise. r²SCAN relaxed the cells to zero pressure, though a cube keeps a shear stress of about 1 GPa, and aged them: it put a vacancy (neutral, and +2) or a proton at each O, or a hydride beside each metal atom, relaxed, undid that and relaxed again, and kept any form that was over 0.04 eV lower with no O–O or metal–metal bond. A wider search can still find lower ones. A sputtered or ALD film isn't made so, and its structure may differ.", "known_errors": "At 34 sites r²SCAN's search was repeated with twice the effort and another seed. Of their 60 forms, 49 kept their energy within 0.05 eV. Seven came out lower, by up to 0.4 eV (about 30% of r²SCAN's gap), and four higher, by up to 0.75. Forms in five compositions were relaxed again in cells eight times as large, in r²SCAN at the lower cutoff and with no new search. Some bare vacancies then gave their electrons to the band, and fell by 0.4 to 1.5 eV (30% of r²SCAN's gap or more), so the small cell can hold forms that a film wouldn't. They were all three neutral ones whose filled level lay within 0.3 eV of the conduction edge, three of 13 from there to 0.7, and seven of nine at +1 within 0.6, but none of 13 deeper forms. With electrons kept at the defect, 39 levels moved by 0.05 eV (root mean square; 4% of that gap), and 81 formation energies by 0.06, but 20 others, in which more than five atoms move over 0.5 Å, by 0.18 (15%). At the same structures, 16 r²SCAN levels differed in VASP by 0.04 eV, and 40 formation energies by 0.07 (root mean squares; 3 and 5% of the gap). From each method's conduction edge, 29 levels lay on average 0.57 eV higher in r²SCAN than in the RPA with G₀W₀'s edge, and 0.40 higher in HSE06 (19 and 14% of G₀W₀'s gap). DD-PBE0's and HISS's differed from the RPA's by 2 and 5% of it (root mean squares), though their gaps are 17% wider. Where the ionised vacancy barely stays at its site, how far it settles depends on the search. ", "lab_check": "We found no measured thermodynamic level or formation energy of this defect in an amorphous film, so those and their trends with composition are unchecked. In crystalline ZnO, each method makes the vacancy deep, with no stable +1 charge, as is observed. Its filled level's depth there was 32% (1.0 eV) less than its absorption peak's energy in HSE06, which misses our bar of 0.8 eV, and 9 to 11% less in DD-PBE0 and HISS. With no bar set, 53 neutral vacancies' filled levels in amorphous InGaZnO₄ were compared with the mean optical depths of states in two sorts of transistor, which were put down to vacancies only by comparison with DFT. On average HSE06's were 17 and 31% too shallow, DD-PBE0's 36 and 13% too deep, and HISS's within 15%. HSE06's gap of amorphous InGaZnO₄ is 21% under measured ones, and DD-PBE0's and HISS's are 8 to 9% over.", "cell": {"atoms": "In36 Zn36 O90", "side_Å": 12.81, "film's_density_g/cm³": 6.32}, "site": "cell 7, site 151 (InZn3), an O that was chosen at random, apart from its cell's others", "that_O_in_the_perfect_film": {"its_metals_(and_how_many_O_each_has)": "Zn at 1.99 Å (4 O), Zn at 2.00 Å (4 O), In at 2.06 Å (5 O), Zn at 2.10 Å (4 O)", "Bader_charge_e": -1.27, "electron's_potential_energy_over_the_mean_at_O_eV": -0.31, "atoms_within_3.5_Å_xyz": "O 0.00 0.00 0.00; Zn 0.32 1.95 0.26; Zn -1.98 -0.24 -0.05; In 1.24 -0.79 1.44; Zn 0.22 -1.63 -1.31; O -1.97 1.21 -1.37; O 2.85 0.34 0.19; O -0.61 -1.68 2.45; O 0.19 -3.12 -0.03; O 1.45 0.68 2.83; Zn 2.79 -0.08 -1.72; O -2.67 -2.04 -0.02; O 0.53 2.99 -1.55; O -3.04 0.40 1.56; O -0.53 -1.52 -3.04; O -1.23 3.14 0.73; O 2.08 -1.88 -2.08"}, "cell's_gap_eV": {"r²SCAN": 0.79, "HSE06": 1.88, "DD-PBE0": 2.55, "HISS": 2.76, "HSE06, relaxed": 1.96}, "calculated_static_permittivity_in_the_correction": 14.6, "charges": [{"charge": "+2", "starting_structures": "29, of which 12 went to another place or bonding", "has_settled_at_another_O_site": {"its_metals_(and_how_many_O_each_has)": "Zn at 1.96 Å (4 O), Zn at 1.99 Å (4 O), In at 2.21 Å (7 O), In at 2.33 Å (5 O)", "Bader_charge_e": -1.29, "electron's_potential_energy_over_the_mean_at_O_eV": 0.28}, "from_the_chosen_site_Å": 2.88, "film's_change": {"furthest_move": "O by 2.73 Å", "move_over_0.5_Å": "2 O, 1 Zn and 1 In", "bonds_broken": "1 In–O and 2 Zn–O", "bonds_made": "1 In–O and 4 Zn–O"}, "atoms_within_3.5_Å_xyz": "Zn 0.00 -0.63 -2.32; O -0.05 -2.27 0.80; In 1.97 -1.40 0.41; O 1.81 -0.72 -1.67; O -2.70 -0.43 -0.06; Zn 0.65 2.67 0.09; In -1.84 -1.47 1.58; Zn 0.51 0.76 2.71; O -1.35 0.30 2.53; Zn -2.50 1.52 0.19; O 1.62 -0.85 2.49; O 1.58 2.18 -1.52; O -1.18 2.80 0.78; O 3.14 0.60 0.55; O 1.15 2.45 1.95; O -0.79 -2.32 -2.30; Zn -0.13 -3.39 -0.80", "formation_energy_eV": {"r²SCAN": 1.97, "HSE06": 2.02, "DD-PBE0": 2.63, "HISS": 2.97, "HSE06, relaxed": 2.09}, "of_which_the_images'_correction_in_r²SCAN_eV": 0.37, "a_lower_form_one_hop_away": {"hop": "the vacancy moves", "barrier_in_r²SCAN_eV": 0.54, "formation_energy_eV": {"r²SCAN": 1.03, "HSE06": 1.07, "DD-PBE0": 1.68, "HISS": 2.08, "HSE06, relaxed": 1.12}}, "formation_energy_at_the_chosen_site,_before_it_settles_eV": {"r²SCAN": 2.7, "HSE06": 2.95, "DD-PBE0": 3.55, "HISS": 4.12, "HSE06, relaxed": 2.98}}, {"charge": "+1", "starting_structures": "7, of which 4 gave electrons to the conduction band", "trapped_electrons": {"of_the_highest_filled_level": "In with 4 O has 23% (and gains 0.46 e), Zn with 3 O has 8% (and gains 0.15 e)", "closest_of_those_metals": "In–Zn at 2.94 Å, against 3.05 in the perfect film"}, "film's_change": {"furthest_move": "Zn by 1.53 Å", "move_over_0.5_Å": "1 Zn and 3 O", "bonds_broken": "2 In–O and 1 Zn–O", "bonds_made": "2 Zn–O"}, "trapped_electrons'_Kohn–Sham_level_eV": {"r²SCAN": -0.41, "HSE06": -0.99, "DD-PBE0": -1.63, "HISS": -1.56, "HSE06, relaxed": -0.95}, "formation_energy_eV": {"r²SCAN": 3.23, "HSE06": 3.34, "DD-PBE0": 3.64, "HISS": 4.18, "HSE06, relaxed": 3.34}, "of_which_the_images'_correction_in_r²SCAN_eV": 0.1}, {"charge": "0", "starting_structures": "35, of which 5 gave electrons to the conduction band", "trapped_electrons": {"of_the_highest_filled_level": "In with 3 O has 20% (and gains 0.78 e), Zn with 3 O has 8% (and gains 0.19 e), Zn with 3 O has 8% (and gains 0.21 e)", "closest_of_those_metals": "In–Zn at 2.71 Å, against 3.05 in the perfect film"}, "film's_change": {"furthest_move": "Zn by 1.53 Å", "move_over_0.5_Å": "1 Zn, 3 O and 1 In", "bonds_broken": "4 In–O and 1 Zn–O", "bonds_made": "1 In–O and 2 Zn–O"}, "atoms_within_3.5_Å_xyz": "In 1.02 -0.49 0.91; Zn -1.91 -0.36 0.05; Zn 0.14 -1.84 -1.27; O -1.85 1.14 -1.16; O 2.78 0.49 0.03; Zn 0.17 2.30 1.74; O 1.31 0.81 2.59; O -0.94 -1.88 2.55; O 0.11 -3.31 0.00; Zn 2.77 -0.09 -1.84; O 2.55 -1.97 1.08; O -0.58 -1.62 -2.97; O 2.02 -1.89 -2.10; O -2.76 -2.11 0.06; O -3.07 0.43 1.59", "trapped_electrons'_Kohn–Sham_level_eV": {"r²SCAN": -0.4, "HSE06": -1.02, "DD-PBE0": -1.66, "HISS": -1.54, "HSE06, relaxed": -1.08}, "formation_energy_eV": {"r²SCAN": 3.1, "HSE06": 2.92, "DD-PBE0": 2.93, "HISS": 3.39, "HSE06, relaxed": 2.89}}], "level_(+2/0)_from_the_conduction_edge_eV": {"r²SCAN": 0.56, "HSE06": 0.45, "DD-PBE0": 0.15, "HISS": 0.21, "HSE06, relaxed": 0.4}, "that_level_with_the_lower_forms_one_hop_away_eV": {"r²SCAN": 1.03, "HSE06": 0.92, "DD-PBE0": 0.62, "HISS": 0.65, "HSE06, relaxed": 0.89}, "stable_charge_at_the_conduction_edge,_before_any_hop": {"r²SCAN": "+2", "HSE06": "+2", "DD-PBE0": "+2", "HISS": "+2", "HSE06, relaxed": "+2"}, "those_methods_agree_on_it": true, "levels_with_every_charge_at_the_chosen_site_eV": {"(+2/0)": {"r²SCAN": 0.2, "HSE06": -0.02, "DD-PBE0": -0.31, "HISS": -0.37, "HSE06, relaxed": -0.04}, "(+2/+1)": {"r²SCAN": 0.53, "HSE06": 0.39, "DD-PBE0": 0.09, "HISS": 0.06, "HSE06, relaxed": 0.36}, "(+1/0)": {"r²SCAN": -0.13, "HSE06": -0.42, "DD-PBE0": -0.72, "HISS": -0.79, "HSE06, relaxed": -0.45}}, "correlation_energy_U_there,_the_second_electron's_level_less_the_first's_eV": {"r²SCAN": -0.66, "HSE06": -0.81, "DD-PBE0": -0.81, "HISS": -0.85, "HSE06, relaxed": -0.82}, "notes": ["At charge +2, a plain relaxation, as the O left it, took the vacancy to another site, and lower than its form at the chosen site settled, so it settled from there instead.", "At charge +1, in r²SCAN, the highest filled level lies over the conduction edge or within 0.6 eV of it, so in a larger cell the band may take its electrons."], "note_on_the_runs": "A run of rough relaxations has up to four, with the time of all and the steps of the longest.", "run_times": ["rough r²SCAN relaxations of a search, in our DFT code, 41 runs (161 to 162 atoms): 77 to 652 s each on 8 vCPUs (AMD EPYC).", "relaxations with a learned potential, and not DFT, 2 runs (161 atoms): 6 to 7 s each on one shared H100.", "r²SCAN relaxation and single point, in our DFT code, 4 runs (161 atoms): 282 to 720 s each on 8 vCPUs (AMD EPYC, Intel Xeon).", "single points in HSE06, DD-PBE0, HISS, with the search for lower states, in our DFT code (161 atoms): 46 s on one H100.", "HSE06 relaxation and single point, in our DFT code (161 atoms): 37 s on one H100.", "rough r²SCAN relaxations of a search, in our DFT code, 5 runs (161 to 162 atoms): 125 to 541 s each on 4 vCPUs (AMD EPYC, Intel Xeon).", "single points in HSE06, DD-PBE0, HISS, with the search for lower states, in our DFT code, 4 runs (161 to 162 atoms): 39 to 159 s each on one H200.", "HSE06 relaxation and single point, in our DFT code, 4 runs (161 to 162 atoms): 19 to 51 s each on one H200.", "the molecule O₂ in each method, in our DFT code (2 atoms): 44 s on one H200.", "r²SCAN force constants by finite differences, in our DFT code (162 atoms): 256 s on 8 vCPUs (AMD EPYC).", "rough r²SCAN relaxations of a search, in our DFT code (162 atoms): 11 s on one H200.", "r²SCAN relaxation and single point, in our DFT code (162 atoms): 11 s on one H200.", "single points in r²SCAN, HSE06, DD-PBE0, HISS, with the search for lower states, in our DFT code (162 atoms): 129 s on one H200.", "single points in HSE06, with the search for lower states, in our DFT code (162 atoms): 36 s on one H200."]}